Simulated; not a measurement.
{"formula": "CuAl2Cr3S8", "space_group": "R3m", "property": "lattice thermal conductivity", "of": {"temperature_K": 300}, "method": {"name": "the phonons' Boltzmann equation with three-phonon, four-phonon and isotope scattering but none by spins, and wave-like tunnelling between branches, on forces from r²SCAN", "program": "The DFT code, phono3py 4.13 and FourPhonon 1.3, with our own scripts for the force constants", "known_error": "In our test of r²SCAN near 300 K on 44 crystals that are bonded in three dimensions, it lay typically 13% above single crystals' measured values and 50% above polycrystals', and one in ten was off by a factor of 2. None of those was a metal or a magnet, or held hydrogen."}, "notes": ["The conductivity is a mean over directions, for the perfect lattice as it is at 0 K, whether or not that survives to this temperature.", "The force constants were fitted to the forces in 50 randomly displaced supercells, with Born charges found by perturbation theory with PBEsol+U, on the crystal as relaxed in that, with a U of 2.8 eV on Cr.", "The strongest bonds set the cubic forces' share, which says little of a loosely held atom.", "The carriers' medians are weighted by the heat that each mode carries, and that of the free path needn't be the product of the other two. These medians follow whichever modes still carry the heat, so more scattering can raise them.", "Branches are counted from the lowest at each wavevector.", "The phonons' mesh has 729 wavevectors, and a listed mode's share of the heat is that of all its equivalent wavevectors together. The modes nearest Γ also stand for the longer waves that the mesh misses, so their shares, and those of the lowest frequencies, depend on the mesh.", "Tunnelling between branches is in the conductivity, and is left out of the shares of the heat and of the medians.", "The crystal is taken as perfectly ordered, and any mixing of its elements on one kind of site, as in a solid solution, would usually lower the conductivity, and greatly if their masses differ widely.", "An element's sites are numbered in the order in which the structure lists them.", "The heat capacity and the diffusivity too are the vibrations' alone.", "Wavevectors q are in the reciprocal axes of the conventional cell.", "The remaining notes are on the crystal's structure and ground state.", "r²SCAN can choose the wrong magnetic order, or give one to a crystal that really has none."], "caution": "The crystal's structure or ground state is in some doubt; see the notes after the results.", "structure": {"cell": {"a": 7.019, "c": 17.247}, "sites": [["Cu", "3a", 0, 0, 0], ["Al", "3a", 0, 0, 0.2509], ["Al", "3a", 0, 0, 0.6333], ["Cr", "9b", 0.1707, 0.8293, 0.4584], ["S", "3a", 0, 0, 0.3826], ["S", "3a", 0, 0, 0.8678], ["S", "9b", 0.1571, 0.8429, 0.713], ["S", "9b", 0.1775, 0.8225, 0.2082]], "relaxed_in": "r²SCAN", "starting_structure": "a calculated one from the Materials Project"}, "values": {"conductivity_W_per_m_K": 12, "conductivity_by_axis_W_per_m_K": {"a": 12, "b": 12, "c": 11}, "isotopically_pure_conductivity_W_per_m_K": 12, "conductivity_in_100_nm_grains_W_per_m_K": 4.6, "frequency_below_which_heat_is_carried_in_100_nm_grains_cm-1": {"50%": 75, "90%": 185}, "percent_of_heat_by_the_lowest_three_branches_in_100_nm_grains": 77, "lattice_thermal_diffusivity_mm2_per_s": 5.8, "isochoric_heat_capacity_MJ_per_m3_K": 2.05, "heat_carriers": {"median_free_path_nm": 200, "median_speed_km_per_s": 3.6, "median_lifetime_ps": 55, "percent_of_heat_capacity_that_carries_half_the_heat": 0.38}, "frequency_below_which_heat_is_carried_cm-1": {"50%": 47, "90%": 103}, "percent_of_heat_by_frequency_cm-1": {"0 to 40": 28, "40 to 60": 33, "60 to 80": 18, "80 to 100": 10, "100 to 120": 2, "120 to 140": 1, "140 to 160": 2, "160 to 180": 2, "over 180": 5}, "percent_of_heat_by_branch": {"1": 29, "2": 41, "3": 21, "4": 0, "5": 0, "6": 0, "7 to 42": 8}, "modes_that_carry_the_most_heat": [{"branch": 2, "at": "q = (1/9, 0, 0)", "equivalent_wavevectors": 6, "frequency_cm-1": 23, "speed_km_per_s": 3.7, "lifetime_ps": 280, "percent_of_heat": 7.8}, {"branch": 3, "at": "q = (1/9, 0, 0)", "equivalent_wavevectors": 6, "frequency_cm-1": 41, "speed_km_per_s": 6.7, "lifetime_ps": 84, "percent_of_heat": 7.6}, {"branch": 1, "at": "q = (1/9, 0, 0)", "equivalent_wavevectors": 6, "frequency_cm-1": 22, "speed_km_per_s": 3.7, "lifetime_ps": 180, "percent_of_heat": 5.1}, {"branch": 2, "at": "q = (0, 1/9, 1/3)", "equivalent_wavevectors": 6, "frequency_cm-1": 35, "speed_km_per_s": 3.8, "lifetime_ps": 120, "percent_of_heat": 3.4}, {"branch": 2, "at": "q = (1/9, 0, 1/3)", "equivalent_wavevectors": 6, "frequency_cm-1": 35, "speed_km_per_s": 3.9, "lifetime_ps": 110, "percent_of_heat": 3.2}, {"branch": 2, "at": "q = (1/9, 1/9, 1/3)", "equivalent_wavevectors": 12, "frequency_cm-1": 47, "speed_km_per_s": 3.5, "lifetime_ps": 87, "percent_of_heat": 3.2}, {"branch": 1, "at": "q = (0, 1/9, 1/3)", "equivalent_wavevectors": 6, "frequency_cm-1": 34, "speed_km_per_s": 3.8, "lifetime_ps": 110, "percent_of_heat": 3.1}, {"branch": 2, "at": "q = (1/9, 1/9, 0)", "equivalent_wavevectors": 6, "frequency_cm-1": 43, "speed_km_per_s": 3.9, "lifetime_ps": 120, "percent_of_heat": 2.9}], "heat_capacity_weighted_anharmonic_linewidth_percent_of_frequency": 0.86, "cubic_forces_at_classical_thermal_displacements_percent_of_harmonic": 16, "four_phonon_percent_of_heat_carrying_phonons_scattering": 5, "tunnelling_percent_of_conductivity": 2}, "ground_state": {"method": "r²SCAN", "program": "dft", "energy_above_hull_meV_per_atom": 0, "magnetic_order": "antiferromagnetic"}, "notes_on_the_results": {"notes": ["The forces are those of the antiferromagnetic state that was calculated, at 0 K. Its spins then have less symmetry than the crystal, so the fit averages the force constants over their domains, and misses the harmonic forces by 1.9%. Heat that the spins carry is left out, and so is their scattering of phonons. That scattering would lower the lattice's part, above all where the spins are disordered. In our test at 300 K, MnF₂, MnO and MnTe, and NiO and Fe₂O₃ with a U, came out at 0.7 to 1.4 times their measured conductivities, but Cr₂O₃ at 3.4 times.", "The conductivity would be 5% higher without four-phonon scattering, and unchanged in the relaxation-time approximation.", "Our own correction for the longest sound waves, which phono3py's mesh samples poorly, gives 17% of the conductivity.", "The grains' walls are taken to scatter every phonon. The conductivity in grains includes 0.18 W/(m K) of tunnelling, which was calculated again with the walls' scattering added to the modes' widths.", "By the fitted force constants, the lowest optical mode at Γ is 121 cm⁻¹, moving the atoms mostly perpendicular to c, with 71% of its kinetic energy on Cu, 16% on S and 12% on Cr; and the lowest mode of the waves that double the cell, at q = (1/2, 0, 1/2), is 78 cm⁻¹, moving the atoms mostly perpendicular to c, with 40% of its kinetic energy on S (20% on S3), 27% on Cr and 25% on Cu. A mode can be low because its atoms are heavy, so these shares needn't show which atom is held most loosely.", "A separate calculation of its harmonic spectrum, by frozen waves, found no imaginary mode at its own wavevectors.", "The remaining notes are on the crystal's structure and ground state.", "Without a U, the gap in r²SCAN of a compound with moments on an open d shell can be several times too narrow."]}, "run_times": {"this_property": ["Drawing of randomly displaced supercells: 3 s on 4 vCPUs (AMD EPYC).", "r²SCAN single point, 54 runs (spin-polarised): from 23 s (84 atoms, 4 k-points) to 3.0 min (140 atoms, 12 k-points) on 16 vCPUs (AMD EPYC), summing to 53 min.", "PBEsol+U single point (28 atoms, 24 k-points, spin-polarised): 34 s on 4 vCPUs (AMD EPYC).", "PBEsol+U single point (28 atoms, 90 k-points, spin-polarised): 23 s on 16 vCPUs (AMD EPYC).", "PBEsol+U relaxation (28 atoms, 24 k-points, spin-polarised, 5 steps): 19 s on 16 vCPUs (AMD EPYC).", "PBEsol+U single point with band energies, 3 runs (28 atoms, 90 k-points, spin-polarised): from 27 s (bands at 15 k-points) to 94 s (bands at 97 k-points) on 16 vCPUs (AMD EPYC), summing to 2.6 min.", "PBEsol+U DFPT permittivity and Born charges with their ground state (28 atoms, 60 k-points, further k-points of its own for the field's response, spin-polarised): 2.8 min on 16 vCPUs (AMD EPYC).", "phono3py and FourPhonon, phonon Boltzmann transport with three-phonon scattering and randomly sampled four-phonon processes, after a fit of force constants to given forces (14 atoms, 729 three-phonon q-points): 7.2 min on 16 vCPUs (AMD EPYC).", "Together these used 18 vCPU-hours."]}}